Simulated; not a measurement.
{"formula": "Tm5Sb3", "space_group": "P6_3/mcm", "property": "magnetic ground state among collinear orders", "method": {"name": "r²SCAN+rVV10", "program": "our DFT code", "known_error": "On metals with no moment on V to Ni or in an f shell in our tests, it told rightly whether a magnet has a net moment or is an antiferromagnet in 4 of 7, gave moments to 7 of 18 that have no magnetic order, and made weak magnets' moments several times too large. Its competing phases and elements may have used any of our builds. Put on one zero, their energies agreed within 0.13 meV per atom in nine of ten, but about one magnetic run in fifty ended in another state."}, "notes": ["The moments are spins alone, and a site's is that within a sphere whose radius is about 0.4 of its atom's shortest bond.", "A label such as Tm1 counts that element's sites, in the structure's order.", "The values with spin–orbit coupling rest on a further run, with no atom moved and the spins started along c. All the others leave it out. That run, and the one without it on the same k-points, are VASP's in r²SCAN, since our DFT code can't add it with our PAW files that hold 4f electrons in the core. VASP's hold them there too.", "Tm is calculated as trivalent, with its 4f electrons held in the core, so their moment and levels are left out. Its PAW file is pslibrary's, regenerated with an added f projector that was set by agreement with VASP.", "The ground state's values with spin–orbit coupling are our DFT code's without it, plus the changes that VASP finds in r²SCAN, since our DFT code can't add it with our PAW files that hold 4f electrons in the core."], "caution": "Some of these results are doubtful; see the notes after them.", "structure": {"cell": {"a": 8.779, "c": 6.148}, "sites": [["Tm", "4d", "1/3", "2/3", 0], ["Tm", "6g", 0.2468, 0, 0.25], ["Sb", "6g", 0.6117, 0, 0.25]], "relaxed_in": "r²SCAN+rVV10", "starting_structure": "a calculated one from the Materials Project"}, "values": {"magnetic_order_without_4f_moments": "ferromagnetic", "kind_of_order_is_decided_in_this_method": false, "net_moment_without_4f_moments_μB_per_formula_unit": 0.74, "magnetisation_without_4f_moments_T": 0.042, "site_moments_without_4f_moments_μB": {"Tm1": 0.14, "Tm2": 0.03}, "spin_polarisation_at_fermi_level_percent_without_4f_moments": -7, "with_spin_orbit": {"sizes_of_spin_moments_without_4f_moments_μB": {"Tm": {"from": 0.05, "to": 0.19}}, "net_spin_moment_without_4f_moments_μB_per_formula_unit": 1.07}, "without_it_on_the_same_k_points": {"sizes_of_spin_moments_without_4f_moments_μB": {"Tm": {"from": 0.05, "to": 0.2}}, "net_spin_moment_without_4f_moments_μB_per_formula_unit": 1.1}, "list_of_orders": [{"order": "parallel spins", "energy_meV_per_magnetic_atom": 0}, {"order": "no moments", "energy_meV_per_magnetic_atom": 5.9}]}, "ground_state": {"method": "r²SCAN+rVV10", "program": "our DFT code", "energy_above_hull_meV_per_atom": 0}, "notes_on_the_results": {"notes": ["By their coarse meshes of k-points, the list's energies can be several meV off.", "Its only moments lie outside the 4f shells of Tm. The real crystal's order would be set by the 4f moments, which are left out.", "The polarisation is averaged over about 0.1 eV, and is negative since it favours the minority spin.", "The magnetic order is undecided, since a rougher run with opposed spins, which are slight within the atomic spheres, ended near or below parallel spins and wasn't followed up. The values are for the lowest of the other states. DFT often gives a metal weak moments, outside its 4f shells, that the real one lacks, so this one's may not be real. In the real crystal, ordered 4f spins can induce such weak moments, and set their order.", "No state is clearly lower than this one, of those found from 14 collinear starts. The list's distances and energies, per magnetic atom, are from rougher runs with fewer k-points, on the structure relaxed from parallel spins. With the full k-points, and relaxed only where that promised a gain, the best other state lies 5.6 meV per magnetic atom higher. One rougher run, whose opposed spins are slight within the atomic spheres, ended 0.4 meV per magnetic atom below parallel spins, and isn't counted among the other states. So parallel spins may lead by less or not at all. The atoms that count as magnetic here are 2/5 of the Tm.", "Its states at the Fermi level have no value with spin–orbit coupling, since the ground state and the further runs with it and without it don't all have the same net moment, which may or may not be the coupling's doing."]}}